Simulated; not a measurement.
{"formula": "La2Cu3Zn5", "space_group": "P-4m2", "property": "optical response and colour of a metal", "method": {"name": "r²SCAN", "program": "our DFT code", "known_error": "In our tests on 21 metals, its reflectance near 633 nm missed the measured one by 4 percentage points in the median, but by 19 to 28 in copper, TiN and AuAl₂, and in an earlier test by 38 in VN."}, "notes": ["The spectrum is that of independent particles, without local fields or spin–orbit coupling. The free electrons' damping isn't calculated, but taken as 0.1 eV. The transitions between bands are smeared by 0.1 eV, and their lifetimes, which would smooth peaks and dips, are left out.", "A reflectance is a flat surface's at normal incidence, and the colour is that of its mirror reflection in daylight. They and ε are means over polarisations. The film is free-standing and has that mean ε, and the sunlight is AM1.5G. The sphere is far smaller than the wavelength, and a value for a range is a mean over photon energy.", "r²SCAN puts the filled d bands of Cu too high, so any transitions from them begin too low, in a true metal by some tenths of an eV. r²SCAN misplaces the f levels of La, so the transitions from or to them are unreliable.", "The lowest plasmon is taken as the first energy at which ε₁ rises through zero with an ε₂ under 2, or under 5 if that zero is sharp. The strongest peak of energy loss can lie far higher. Over 8 eV ε₁ often grazes zero, so the plasmon can be many eV wide, and another zero could have counted. Its energy hasn't been tested against measurement."], "values": {"unscreened_plasma_energy_of_free_electrons_eV": 4.18, "least_unscreened_plasma_energy_over_polarisations_eV": 3.23, "polarisation_of_plasmon_and_onset": "across c", "lowest_plasmon_eV": 12.3, "interband_onset_eV": null, "reflectance_percent": {"450 nm": 59, "550 nm": 63, "633 nm": 68, "650 nm": 68}, "permittivity_at_633_nm": {"ε1": -12, "ε2": 16}, "interband_ε2": {"0.5 eV": 99, "0.75 eV": 60, "1 eV": 47, "1.25 eV": 34, "1.5 eV": 22, "2 eV": 15, "3 eV": 7.5, "5 eV": 6.6}, "plasmonic_quality_−ε1/ε2_at_633_nm": 0.75, "colour_CIELAB": {"L*": 84, "a*": 2, "b*": 5, "C*": 6}, "sunlight_absorbed_by_an_opaque_piece_percent": 31, "daylight_through_a_10_nm_film_percent": 31, "width_of_hyperbolic_range_eV": 0.0, "absorption_of_a_small_sphere_in_water_um2_per_um3": {"400 to 700 nm": 23, "700 to 1350 nm": 3.9}, "mean_interband_ε2_from_800_to_2500_nm": 48}, "structure": {"cell": {"a": 4.322, "c": 9.886}, "sites": [["La", "2g", 0, 0.5, 0.2411], ["Cu", "1a", 0, 0, 0], ["Cu", "2g", 0, 0.5, 0.8839], ["Zn", "1b", 0.5, 0.5, 0], ["Zn", "1c", 0.5, 0.5, 0.5], ["Zn", "1d", 0, 0, 0.5], ["Zn", "2g", 0, 0.5, 0.6364]], "relaxed_in": "r²SCAN", "starting_structure": "a calculated one from the Alexandria database"}, "ground_state": {"method": "r²SCAN", "program": "our DFT code", "energy_above_hull_meV_per_atom": 60, "magnetic_order": "none"}, "repeats": [{"of": "a metal's optical spectrum", "report": ["Where the record gives no value, any figure that this repeat has for it isn't a value either.", "Optical spectrum by independent particles, in VASP with r²SCAN, on the structure that r²SCAN relaxed in our DFT code, without local fields or spin–orbit coupling. It takes from our DFT code what the highest bands add to ε₁. The free electrons' damping isn't calculated, but taken as 0.1 eV. VASP smears the transitions by 0.25 eV, against 0.1 in our DFT code, so more of the lowest ones' absorption can show at 0.5 eV.", "The free electrons' plasma energy is 4.10 eV (4.6 across c and 2.9 along c). The plasmon is given for light polarised across c, where the crystal conducts best. With the other transitions, the lowest plasmon lies at 12.32 eV, where that polarisation's ε₁ rises through zero and ε₂, with the free electrons' part, is 0.70.", "The transitions between bands give a mean ε₂ of 114 at 0.5 eV, 47 at 1 eV, 15 at 2 eV, 7.8 at 3 eV and 6.5 at 5 eV. For light polarised across c, their ε₂ is already over 1 at 0.3 eV, the lowest energy that is looked at, so no onset is given. A clear window, in which it stays under 1 just above the plasmon, is looked for only where the plasmon lies under 5 eV.", "At 633 nm (1.96 eV) the mean ε is −11 + 16i, so that −ε₁/ε₂ is 0.72, and a flat surface reflects 67%, as a mean over polarisations.", "It reflects 57% at 450 nm, 63% at 550 nm and 68% at 650 nm. In daylight that is a lightness L* of 84, with a* = 1 (red is positive and green negative) and b* = 6 (yellow is positive and blue negative), for a chroma of 6.", "An opaque piece absorbs 32% of sunlight (AM1.5G), and a free film 10 nm thick, with its ε averaged over directions, would pass 30% of daylight.", "A sphere of it in water, far smaller than the wavelength, has a cross-section for absorption, in μm² for each μm³, of 23 from 400 to 700 nm and 3.9 from 700 to 1350 nm, as means over photon energy. It has no strong, clear peak between 0.5 and 5 eV, but rises to 79 by 5 eV. The sphere's plasmon needs ε₁ near −3.5 and a small ε₂.", "From 800 to 2500 nm the transitions between bands give a mean ε₂ of 51. Within that range their ε₂ is 114 at 0.5 eV, 65 at 0.75 eV, 47 at 1 eV, 34 at 1.25 eV and 23 at 1.5 eV.", "From 0.3 eV, the lowest energy that is looked at, to 0.35 eV, ε₁ is negative for one polarisation and positive for another. But to count as hyperbolic it has to be larger in size than ε₂ in both, and no such range is 0.05 eV wide. Within that stretch it comes nearest at 0.30 eV, where ε is −134 + 226i across c and 15 + 219i along c.", "These values are from the mean of the spectra on several k-meshes, whose plasma energies are 4.0, 4.1 and 4.1 eV."]}], "notes_on_the_results": {"notes": ["The free electrons' plasma energy is 4.18 eV (4.6 across c and 3.2 along c). The plasmon is given for light polarised across c, where the crystal conducts best. With the transitions between bands, the lowest plasmon lies at 12.30 eV, where that polarisation's ε₁ rises through zero and ε₂, with the free electrons' part, is 0.69.", "Up to 8 eV, the mean ε₂ of the transitions between bands has a local peak of 8.4 at 4.2 eV. For light polarised across c, the ε₂ of the transitions between bands is already over 1 at 0.3 eV, the lowest energy that is looked at, so no onset is given. A clear window, in which it stays under 1 just above the plasmon, is looked for only where the plasmon lies under 5 eV.", "The absorption of a small sphere of it in water has no strong, clear peak between 0.5 and 5 eV, but rises to 78 μm² per μm³ by 5 eV. The sphere's plasmon needs ε₁ near −3.5 and a small ε₂."]}, "run_times": {"this_property": ["Our DFT code, r²SCAN single point with independent-particle optics (10 atoms, 294 k-points, 147-point k-mesh for the optics, 152 bands, k·p interpolation between the k-points): 3.2 min on 4 vCPUs (Intel Xeon)."]}}